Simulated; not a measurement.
{"formula": "FeAuF6", "space_group": "R-3", "property": "magnetic ground state among collinear orders", "method": {"name": "r²SCAN+U (U = 2.5 eV on Fe)", "program": "dft", "known_error": "On oxides and halides with a U in our tests, it told rightly whether a magnet has a net moment or is an antiferromagnet in 158 of 184, missed measured ordered moments by 0.3 μB on average, and gave an order to 10 of 11 that really have none. Its competing phases and elements may have used any of our builds. Put on one zero, their energies agreed within 0.13 meV per atom in nine of ten, but about one magnetic run in fifty ended in another state."}, "notes": ["The moments are spins alone, and a site's is that within a sphere whose radius is about 0.4 of its atom's shortest bond.", "The values with spin–orbit coupling rest on a further run, with no atom moved and the spins started along c. All the others leave it out."], "caution": "Some of these results are doubtful; see the notes after them.", "structure": {"cell": {"a": 5.136, "c": 14.135}, "sites": [["Fe", "3a", 0, 0, 0], ["Au", "3b", 0, 0, 0.5], ["F", "18f", 0.0168, 0.3735, 0.7457]], "relaxed_in": "r²SCAN+U (U = 2.5 eV on Fe)", "starting_structure": "a calculated one, made by putting other elements into a structure from the Materials Project or the Crystallography Open Database and relaxing it with the learned potential PET-OMat"}, "values": {"magnetic_order": "ferrimagnetic", "kind_of_order_is_decided_in_this_method": true, "net_moment_μB_per_formula_unit": 3.0, "magnetisation_T": 0.32, "site_moments_μB": {"Fe": 4.0, "Au": -0.99, "F": -0.04}, "with_spin_orbit": {"sizes_of_spin_moments_μB": {"Fe": 4.0, "Au": 0.96}, "net_spin_moment_μB_per_formula_unit": 3.06}, "without_it_on_the_same_k_points": {"sizes_of_spin_moments_μB": {"Fe": 4.0, "Au": 0.99}, "net_spin_moment_μB_per_formula_unit": 3.0}, "list_of_orders": [{"order": "the ground state's order (spins opposed in all of the Au–Fe pairs at 3.74 Å and none of the Fe–Fe pairs at 5.05 Å)", "energy_meV_per_magnetic_atom": -181}, {"order": "spins opposed in 2/3 of the Au–Fe pairs at 3.74 Å and 2/3 of the Fe–Fe pairs at 5.05 Å", "energy_meV_per_magnetic_atom": -122}, {"order": "spins opposed in half of the Au–Fe pairs at 3.74 Å and none of the Fe–Fe pairs at 5.05 Å", "energy_meV_per_magnetic_atom": -98}, {"order": "parallel spins", "energy_meV_per_magnetic_atom": 0}]}, "ground_state": {"method": "r²SCAN+U", "program": "dft", "energy_above_hull_meV_per_atom": 88}, "notes_on_the_results": {"notes": ["By their coarse meshes of k-points, the list's energies can be several meV off.", "Spins are opposed in all of the Au–Fe pairs at 3.79 Å and in none of the Au–Au pairs at 5.14 Å.", "This is the lowest state found from seven collinear starts. The list's distances and energies, per Fe or Au atom, are from rougher runs with fewer k-points, on the structure relaxed from parallel spins. With the two compared states relaxed and with the full k-points, this state lies 203 meV per Fe or Au atom below parallel spins. The list leaves out further states, from −98 up.", "The crystal has moments on Au, which has no U, and in our tests on such compounds the gap in r²SCAN+U was typically a third of HSE06's."]}}